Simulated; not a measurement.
{"formula": "CaBr2", "space_group": "Pnnm", "property": "relaxed structure and ground state", "method": {"name": "r²SCAN", "program": "ABINIT 10.8.3", "in_general": "The crystal is relaxed with density functional theory in ABINIT, a plane-wave PAW code, using r²SCAN, a meta-GGA functional, with spin. DFT starts from a learned potential's guess (PET-MAD or PET-OMat) where that lies near the starting structure, and from the starting structure too where the guess goes far. A few collinear magnetic orders are tried wherever a moment survives, and the relaxation keeps the starting symmetry unless such an order lowers it. All this is at 0 K, for perfectly ordered crystals, without zero-point energy, spin–orbit coupling, a Hubbard U or long-range dispersion forces. ABINIT's PAW files are the JTH set, which was made with PBE."}, "structure": {"cell": {"a": 6.578, "b": 6.945, "c": 4.332}, "sites": [["Ca", "2a", 0, 0, 0], ["Br", "4g", 0.2634, 0.3377, 0]], "relaxed_in": "r²SCAN", "starting_structure": "a measured one from the Crystallography Open Database", "before_relaxation": {"space_group": "Pnnm", "cell": {"a": 6.584, "b": 6.871, "c": 4.342}, "sites": [["Ca", "2a", 0, 0, 0], ["Br", "4g", 0.275, 0.325, 0]]}}, "values": {"volume_Å3_per_atom": 32.98, "density_g_per_cm3": 3.35, "formation_energy_eV_per_atom": -2.307, "band_gap_eV": 5.17, "least_direct_gap_eV": 5.17, "magnetic_order": "none"}, "measured": ["Measured at an unlisted temperature: a = 6.584 Å, b = 6.871 Å and c = 4.342 Å (Brackett et al., Journal of Inorganic and Nuclear Chemistry 25, 1295, 1963; COD 4031227). The relaxed volume is 0.8% larger. In the measured cell, the relaxed fractional coordinates put every atom within 0.12 Å of its measured place."], "notes_on_the_results": {"notes": ["Relaxed CaBr₂: space group Pnnm, 6 atoms in the primitive cell, 32.98 Å³ per atom, 3.35 g/cm³", "Neighbours: Ca has 6 Br (4 at 2.90 and 2 at 2.92 Å) [CaBr₆ octahedron, angles 83 to 97°]. Br has 3 Ca (2 at 2.90 and 1 at 2.92 Å).", "Formation energy: −2.307 eV per atom, from fcc Ca (space group Fm-3m) and solid Br₂ (space group Cmce).", "Magnetism: no moments survive from a start with parallel spins.", "Band gap (r²SCAN): 5.17 eV, direct, at Γ."]}, "run_times": {"this_calculation": ["ABINIT, r²SCAN single point, 2 runs (6 atoms): 83 s (24 k-points, spin-polarised, light settings) and 84 s (120 k-points) on 16 vCPUs (AMD EPYC).", "The learned potential PET-OMat, finite-difference Hessian to precondition DFT's relaxation (6 atoms): 9 s on 4 vCPUs (AMD EPYC).", "ABINIT, r²SCAN relaxation (6 atoms, 24 k-points, 3 steps): 3.3 min on 16 vCPUs (AMD EPYC).", "ABINIT, r²SCAN single point with band energies (6 atoms, 48 k-points, bands at 91 k-points): 2.0 min on 16 vCPUs (AMD EPYC).", "Together these used 2.2 vCPU-hours."]}}